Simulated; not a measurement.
{"formula": "BaZnGa6", "space_group": "P4/mmm", "property": "plasma frequency and Fermi velocity", "method": {"name": "r²SCAN", "program": "The DFT code and BoltzTraP2 26.3.1", "known_error": "In our tests on 28 metals, its plasma frequencies missed the measured ones by 13% in the median and were mostly too high, most of all in the magnets Fe and FeSn, at 1.7 and 2.6 times the measured."}, "notes": ["BoltzTraP2 interpolated the bands from 5220 irreducible k-points. The sums over the Fermi surface are at 300 K, without spin–orbit coupling. The plasma frequency is Drude's, unscreened. All electrons are taken to have one mean free path λ, which isn't calculated. Correlations that make electrons heavier are left out."], "structure": {"cell": {"a": 4.592, "c": 7.808}, "sites": [["Ba", "1a", 0, 0, 0], ["Zn", "1b", 0, 0, 0.5], ["Ga", "2h", 0.5, 0.5, 0.165], ["Ga", "4i", 0, 0.5, 0.3321]], "relaxed_in": "r²SCAN", "starting_structure": "a calculated one from the Alexandria database"}, "values": {"plasma_frequency_eV": 5.24, "rms_fermi_velocity_1e5_m_per_s": 9.51, "resistivity_times_mean_free_path_1e-16_ohm_m2": 18.1, "lowest_plasma_frequency_eV": 3.55, "highest_plasma_frequency_eV": 5.91, "resistivity_times_mean_free_path_along_best_axis_1e-16_ohm_m2": 15.0, "resistivity_times_mean_free_path_along_worst_axis_1e-16_ohm_m2": 31.6}, "ground_state": {"method": "r²SCAN", "program": "dft", "energy_above_hull_meV_per_atom": 0, "magnetic_order": "none"}, "notes_on_the_results": {"notes": ["The plasma frequency is 5.91 eV in the ab plane and 3.55 along c, with a root mean square of 5.24. On their own k-mesh, these sums have 0.24 states per eV and atom at the Fermi level.", "The resistivity times λ is 15.0 × 10⁻¹⁶ Ω m² in the ab plane and 31.6 along c, with a harmonic mean of 18.1."]}, "run_times": {"this_property": ["r²SCAN single point with band energies, 2 runs (8 atoms, 294 k-points): 17 s (bands at 54 k-points) and 23 s (bands at 128 k-points) on 4 vCPUs (AMD EPYC).", "r²SCAN single point with band energies, 10 runs (8 atoms, 294 k-points): from 11 s (bands at 300 k-points) to 50 s (bands at 2,610 k-points) on 16 vCPUs (AMD EPYC), summing to 3.8 min.", "BoltzTraP2, band interpolation and Boltzmann transport, 5 runs (8 atoms): from 7 s (4 bands, 54 irreducible k-points) to 37 s (5 bands, 1,969 irreducible k-points) on 4 vCPUs (AMD EPYC), summing to 74 s.", "BoltzTraP2, band interpolation and Boltzmann transport (8 atoms, 5 bands, 5,220 irreducible k-points): 2.2 min on 32 vCPUs (Intel Xeon).", "Together these used 2.3 vCPU-hours."]}}